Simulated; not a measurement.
{"material": "Rh(111) on Mo₂C(111) (ζ-Fe₂N structure)", "family": "metal films on ceramics with which they would react", "design": {"metal": "Rh(111)", "substrate": "Mo2C(111)"}, "interface": "Rh(111) on Mo₂C(111) (ζ-Fe₂N structure)", "metal_structure": "fcc", "model": "A clean film on a clean face, at 0 K. It is strained to a common cell with at least six of its atoms to a layer, and never to a smaller one or a multiple of that, even where the two lattices match, so it usually meets the face at many different sites. The work of adhesion is the work to part them, or twice the metal's surface energy if that is less. The contact angle follows from it by the Young–Dupré equation.", "method": "r²SCAN+rVV10 with PAW at 450 eV, in the DFT code. The learned potential PET-MAD searched for the face's reconstruction and the film's placing, and DFT relaxed the lowest that it found, with the ceramic's lower half held and the film's outer layers rigid. There is no dipole correction. Each material's crystal and surface energy, and an insulator's band edges, were calculated once beforehand, and aren't among this design's timed runs.", "check_against_measurements": {"summary": "This method failed its check. On 45 pairs that would react, changes in the work of adhesion were 1.3 J/m² from those of liquid drops, mostly read at second hand, where 0.45 was allowed and predicting none gives 0.94. Under half of the large changes had the right sign. The drops' works were divided by 0.78, for temperature. A real drop lies on the products of its reaction, while this film lies on the unreacted crystal. The angle was not scored, and the height and any barrier are unchecked.", "properties": {}}, "caution": "Some of these results are doubtful; see the notes after them.", "work_of_adhesion_J_per_m2": 4.25, "work_to_part_J_per_m2": 4.25, "work_to_part_before_sides_relax_J_per_m2": 5.23, "work_to_part_by_PET_MAD_J_per_m2": 3.46, "given_back_as_sides_relax_J_per_m2": {"film": 0.68, "ceramic": 0.29}, "contact_angle_degrees": 54, "metal_surface_energy_J_per_m2": 2.67, "ceramic_surface_energy_mean_of_both_faces_J_per_m2": 3.09, "first_layer_above_highest_ceramic_atom_angstrom": 1.56, "first_layer_to_nearest_ceramic_atom": {"Rh–Mo": {"least_angstrom": 2.32, "mean_angstrom": 2.6, "film_atoms": 16, "film_atoms_near_the_least": 9, "near_means_within_angstrom": 0.35}, "Rh–C": {"least_angstrom": 2.07, "mean_angstrom": 2.98, "film_atoms": 16, "film_atoms_near_the_least": 4, "near_means_within_angstrom": 0.35}}, "in_the_top_angstrom_of_a_cell_of_the_bare_face": "3 Mo and 2 C", "area_angstrom2": 98.0, "film_principal_strains": [0.0412, -0.0537], "angle_as_laid_between_film_shortest_in_plane_bond_and_face_shortest_repeat_degrees": 18.6, "k_mesh": [4, 2, 1], "crystals": ["Mo₂C is indexed in Pbcn, with a = 4.718 Å, b = 6.040 Å, c = 5.197 Å, as DFT relaxed it. It started from the Materials Project's entry mp-1552, which PET-MAD relaxed first."], "structure_relaxed_by_PET_MAD": {"cell_angstrom": [[7.02, 0.0, 0.0], [0.677, 13.955, 0.0], [0.0, 0.0, 27.662]], "elements": ["Mo", "Mo", "Mo", "Mo", "Mo", "Mo", "C", "C", "C", "C", "Mo", "Mo", "Mo", "Mo", "C", "C", "C", "C", "Mo", "Mo", "Mo", "Mo", "Mo", "Mo", "Mo", "Mo", "Mo", "Mo", "Mo", "Mo", "C", "C", "C", "C", "Mo", "Mo", "Mo", "Mo", "C", "C", "C", "C", "Mo", "Mo", "Mo", "Mo", "Mo", "Mo", "Mo", "Mo", "Mo", "Mo", "Mo", "Mo", "C", "C", "C", "C", "Mo", "Mo", "Mo", "Mo", "C", "C", "C", "C", "Mo", "Mo", "Mo", "Mo", "Mo", "Mo", "Rh", "Rh", "Rh", "Rh", "Rh", "Rh", "Rh", "Rh", "Rh", "Rh", "Rh", "Rh", "Rh", "Rh", "Rh", "Rh", "Rh", "Rh", "Rh", "Rh", "Rh", "Rh", "Rh", "Rh", "Rh", "Rh", "Rh", "Rh", "Rh", "Rh", "Rh", "Rh", "Rh", "Rh", "Rh", "Rh", "Rh", "Rh", "Rh", "Rh", "Rh", "Rh", "Rh", "Rh", "Rh", "Rh", "Rh", "Rh", "Rh", "Rh", "Rh", "Rh", "Rh", "Rh", "Rh", "Rh", "Rh", "Rh", "Rh", "Rh", "Rh", "Rh", "Rh", "Rh"], "positions_angstrom": [[2.748, 0.836, 5.5], [6.596, 7.814, 5.5], [5.554, 0.463, 6.064], [2.382, 7.441, 6.064], [4.606, 5.487, 6.278], [1.435, 12.465, 6.278], [4.188, 2.102, 6.064], [1.017, 9.079, 6.064], [2.575, 5.328, 6.086], [6.423, 12.306, 6.086], [0.549, 5.262, 6.608], [4.397, 12.239, 6.608], [2.688, 3.382, 6.91], [6.536, 10.36, 6.91], [0.608, 3.217, 6.891], [4.456, 10.195, 6.891], [6.092, 6.743, 7.039], [2.92, 13.72, 7.039], [5.583, 3.144, 7.264], [2.412, 10.121, 7.264], [0.728, 1.204, 7.472], [4.576, 8.181, 7.472], [3.727, 0.91, 8.03], [0.555, 7.887, 8.03], [2.688, 6.031, 8.271], [6.536, 13.009, 8.271], [5.586, 5.739, 8.809], [2.415, 12.717, 8.809], [0.778, 3.809, 9.06], [4.626, 10.786, 9.06], [0.285, 0.193, 9.286], [4.134, 7.17, 9.286], [5.719, 3.682, 9.286], [2.548, 10.659, 9.286], [3.641, 3.549, 9.51], [7.489, 10.526, 9.51], [5.881, 1.651, 9.884], [2.706, 8.632, 9.853], [3.805, 1.517, 10.088], [0.602, 8.5, 10.052], [2.222, 4.991, 10.065], [6.058, 11.971, 10.082], [1.724, 1.373, 10.268], [5.53, 8.368, 10.351], [0.785, 6.455, 10.519], [4.614, 13.421, 10.565], [3.681, 6.153, 11.068], [7.528, 13.128, 11.075], [5.832, 4.281, 11.282], [2.667, 11.3, 11.29], [1.788, 3.941, 11.828], [5.632, 10.936, 11.877], [3.917, 2.02, 12.127], [0.806, 9.0, 12.071], [7.338, 5.449, 12.218], [4.137, 12.406, 12.314], [1.871, 1.918, 12.356], [5.768, 8.939, 12.539], [6.847, 1.744, 12.482], [3.659, 8.738, 12.589], [5.861, 6.856, 12.808], [2.694, 13.886, 12.898], [3.81, 6.754, 13.212], [7.668, 13.761, 13.28], [5.34, 3.048, 13.21], [2.146, 10.171, 13.037], [1.741, 6.59, 13.307], [5.595, 13.541, 13.295], [3.923, 4.641, 13.449], [0.721, 11.653, 13.456], [6.774, 4.363, 13.827], [3.58, 11.27, 13.931], [4.539, 7.2, 15.204], [6.472, 8.997, 14.536], [5.751, 11.531, 15.35], [4.68, 14.327, 15.484], [8.988, 8.134, 15.493], [8.326, 10.561, 15.636], [7.282, 13.574, 15.389], [6.553, 16.136, 15.145], [5.166, 4.711, 15.783], [11.109, 9.619, 15.661], [9.767, 12.698, 15.662], [9.209, 15.203, 15.59], [8.597, 17.66, 15.779], [7.084, 6.45, 15.418], [11.053, 16.9, 15.492], [9.649, 5.524, 15.602], [4.1, 5.91, 17.84], [5.938, 7.621, 17.62], [5.238, 10.223, 17.824], [4.469, 12.818, 17.737], [8.513, 6.757, 17.774], [7.77, 9.328, 17.821], [7.075, 11.946, 17.704], [6.272, 14.586, 17.69], [5.557, 17.151, 17.799], [10.381, 8.458, 17.833], [9.661, 11.069, 17.802], [8.829, 13.751, 17.857], [8.117, 16.303, 17.857], [6.721, 4.988, 17.855], [10.724, 15.43, 17.818], [10.019, 18.056, 17.86], [3.787, 4.363, 19.975], [5.626, 6.107, 19.975], [4.876, 8.724, 19.975], [4.125, 11.34, 19.975], [8.216, 5.235, 19.975], [7.466, 7.851, 19.975], [6.715, 10.468, 19.975], [5.964, 13.084, 19.975], [5.214, 15.701, 19.975], [10.056, 6.979, 19.975], [9.305, 9.596, 19.975], [8.555, 12.212, 19.975], [7.804, 14.829, 19.975], [7.054, 17.446, 19.975], [10.394, 13.957, 19.975], [9.644, 16.573, 19.975], [4.513, 7.27, 22.162], [6.352, 9.014, 22.162], [5.602, 11.631, 22.162], [4.851, 14.248, 22.162], [8.942, 8.142, 22.162], [8.192, 10.759, 22.162], [7.441, 13.375, 22.162], [6.69, 15.992, 22.162], [5.263, 4.653, 22.162], [10.782, 9.886, 22.162], [10.031, 12.503, 22.162], [9.281, 15.12, 22.162], [8.53, 17.736, 22.162], [7.103, 6.398, 22.162], [11.12, 16.864, 22.162], [9.693, 5.526, 22.162]]}, "structure_relaxed_by_DFT": {"cell_angstrom": [[7.02, 0.0, 0.0], [0.677, 13.955, 0.0], [0.0, 0.0, 27.662]], "elements": ["Mo", "Mo", "Mo", "Mo", "Mo", "Mo", "C", "C", "C", "C", "Mo", "Mo", "Mo", "Mo", "C", "C", "C", "C", "Mo", "Mo", "Mo", "Mo", "Mo", "Mo", "Mo", "Mo", "Mo", "Mo", "Mo", "Mo", "C", "C", "C", "C", "Mo", "Mo", "Mo", "Mo", "C", "C", "C", "C", "Mo", "Mo", "Mo", "Mo", "Mo", "Mo", "Mo", "Mo", "Mo", "Mo", "Mo", "Mo", "C", "C", "C", "C", "Mo", "Mo", "Mo", "Mo", "C", "C", "C", "C", "Mo", "Mo", "Mo", "Mo", "Mo", "Mo", "Rh", "Rh", "Rh", "Rh", "Rh", "Rh", "Rh", "Rh", "Rh", "Rh", "Rh", "Rh", "Rh", "Rh", "Rh", "Rh", "Rh", "Rh", "Rh", "Rh", "Rh", "Rh", "Rh", "Rh", "Rh", "Rh", "Rh", "Rh", "Rh", "Rh", "Rh", "Rh", "Rh", "Rh", "Rh", "Rh", "Rh", "Rh", "Rh", "Rh", "Rh", "Rh", "Rh", "Rh", "Rh", "Rh", "Rh", "Rh", "Rh", "Rh", "Rh", "Rh", "Rh", "Rh", "Rh", "Rh", "Rh", "Rh", "Rh", "Rh", "Rh", "Rh", "Rh", "Rh"], "positions_angstrom": [[2.748, 0.836, 5.5], [6.596, 7.814, 5.5], [5.554, 0.463, 6.064], [2.382, 7.441, 6.064], [4.606, 5.487, 6.278], [1.435, 12.465, 6.278], [4.188, 2.102, 6.064], [1.017, 9.079, 6.064], [2.575, 5.328, 6.086], [6.423, 12.306, 6.086], [0.549, 5.262, 6.608], [4.397, 12.239, 6.608], [2.688, 3.382, 6.91], [6.536, 10.36, 6.91], [0.608, 3.217, 6.891], [4.456, 10.195, 6.891], [6.092, 6.743, 7.039], [2.92, 13.72, 7.039], [5.583, 3.144, 7.264], [2.412, 10.121, 7.264], [0.728, 1.204, 7.472], [4.576, 8.181, 7.472], [3.727, 0.91, 8.03], [0.555, 7.887, 8.03], [2.688, 6.031, 8.271], [6.536, 13.009, 8.271], [5.586, 5.739, 8.809], [2.415, 12.717, 8.809], [0.778, 3.809, 9.06], [4.626, 10.786, 9.06], [0.285, 0.193, 9.286], [4.134, 7.17, 9.286], [5.719, 3.682, 9.286], [2.548, 10.659, 9.286], [3.641, 3.549, 9.51], [7.489, 10.526, 9.51], [5.891, 1.662, 9.882], [2.719, 8.64, 9.858], [3.813, 1.527, 10.095], [0.618, 8.502, 10.056], [2.217, 4.977, 10.077], [6.059, 11.958, 10.088], [1.725, 1.386, 10.287], [5.53, 8.38, 10.313], [0.771, 6.436, 10.508], [4.625, 13.416, 10.553], [3.668, 6.148, 11.055], [7.527, 13.139, 11.072], [5.84, 4.309, 11.267], [2.663, 11.353, 11.257], [1.776, 3.958, 11.834], [5.623, 10.942, 11.886], [3.927, 2.038, 12.145], [0.813, 8.985, 12.066], [7.32, 5.469, 12.226], [4.138, 12.458, 12.293], [1.86, 1.937, 12.372], [5.76, 8.941, 12.496], [6.826, 1.75, 12.47], [3.662, 8.746, 12.506], [5.85, 6.89, 12.882], [2.667, 13.916, 12.937], [3.791, 6.798, 13.209], [7.668, 13.751, 13.293], [5.357, 3.102, 13.198], [2.142, 10.179, 12.978], [1.719, 6.648, 13.302], [5.593, 13.61, 13.306], [3.921, 4.662, 13.422], [0.698, 11.61, 13.427], [6.798, 4.387, 13.87], [3.556, 11.264, 13.866], [4.485, 7.251, 15.203], [6.395, 9.091, 14.461], [5.657, 11.585, 15.381], [4.745, 14.317, 15.52], [8.913, 8.184, 15.517], [8.163, 10.652, 15.675], [7.344, 13.514, 15.404], [6.599, 16.089, 15.075], [5.124, 4.715, 15.749], [10.997, 9.68, 15.636], [9.865, 12.642, 15.648], [9.275, 15.132, 15.52], [8.637, 17.574, 15.727], [7.024, 6.498, 15.389], [11.079, 16.89, 15.382], [9.603, 5.528, 15.57], [4.1, 5.867, 17.805], [5.948, 7.576, 17.644], [5.224, 10.19, 17.77], [4.462, 12.793, 17.735], [8.512, 6.722, 17.759], [7.76, 9.298, 17.806], [7.063, 11.923, 17.754], [6.266, 14.565, 17.713], [5.541, 17.152, 17.773], [10.376, 8.414, 17.785], [9.658, 11.019, 17.759], [8.838, 13.712, 17.797], [8.105, 16.28, 17.814], [6.733, 4.935, 17.786], [10.714, 15.414, 17.772], [9.996, 18.045, 17.824], [3.794, 4.32, 19.938], [5.633, 6.064, 19.938], [4.883, 8.681, 19.938], [4.132, 11.297, 19.938], [8.223, 5.192, 19.938], [7.473, 7.809, 19.938], [6.722, 10.425, 19.938], [5.972, 13.042, 19.938], [5.221, 15.658, 19.938], [10.063, 6.936, 19.938], [9.312, 9.553, 19.938], [8.562, 12.17, 19.938], [7.811, 14.786, 19.938], [7.061, 17.403, 19.938], [10.401, 13.914, 19.938], [9.651, 16.53, 19.938], [4.52, 7.227, 22.125], [6.359, 8.972, 22.125], [5.609, 11.588, 22.125], [4.858, 14.205, 22.125], [8.949, 8.099, 22.125], [8.199, 10.716, 22.125], [7.448, 13.332, 22.125], [6.698, 15.949, 22.125], [5.27, 4.611, 22.125], [10.789, 9.844, 22.125], [10.038, 12.46, 22.125], [9.288, 15.077, 22.125], [8.537, 17.693, 22.125], [7.11, 6.355, 22.125], [11.127, 16.821, 22.125], [9.7, 5.483, 22.125]]}, "notes_on_the_results": {"warnings": ["The first layer has been pulled out of shape. For 1 of its 16 Rh, the nearest atom of the film's other layers is 3.55 Å away, against 2.65 Å as it was laid. Parting the film just behind that layer wasn't calculated.", "By PET-MAD's energies of known phases, these two would react, by 0.20 eV an atom. This is their contact before any new phase has grown."]}, "run_times": ["search of a film's placings with PET-MAD (136 atoms): 104 s on 16 vCPUs (Intel Xeon).", "r²SCAN+rVV10 relaxation of a slab, 5 runs (64 to 136 atoms): 32 to 959 s each on 16 vCPUs (Intel Xeon)."]}